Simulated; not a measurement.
{"material": "Ta₃Sn on H-terminated diamond(110)", "family": "contacts to diamond", "design": {"semiconductor": "diamond", "face": "(110)", "contact": "Ta3Sn", "termination": "H"}, "name": "Ta₃Sn on H-terminated diamond(110)", "semiconductor": "diamond", "semiconductor_face": "(110)", "contact": "Ta3Sn", "contact_structure": "relaxed from COD 4123983", "contact_space_group": "Pm-3n", "spin": "none, so any magnetic order is left out", "terminating_element": "H", "segregated_element": null, "method": "Periodic cells of alternating semiconductor and contact, each with two interfaces and its own orientation of the contact, which takes the strain. The learned potential PET-MAD chose each cell's endings and arrangement. Our DFT code then relaxed all but the semiconductor's middle in r²SCAN (PAW, 480 eV). A barrier joins r²SCAN's Fermi level to the bulk's HSE06 band edges through the electrostatic potential in that middle, with spin–orbit coupling in the valence edge. It and the interface energy are means of the cell's two interfaces. The interface energy is against the bulk semiconductor and the strained contact, whose strain energy is the learned potential's, at the chemical potentials given, which are in the middle of any range that is left free, and against the pure element for any added atoms. That with no reservoir has each cell at the potentials that favour it least, of those that the two crystals allow. A relaxation has settled once its forces are under 0.12 eV/Å and the next step promises under 0.03 eV, or once they are under 0.35 eV/Å and two steps have gained under 0.03 eV.", "check_against_measurements": {"summary": "This method failed its comparison with measurements on such contacts. Against published hole barriers of 38 contacts on bare or terminated diamond, it was 0.62 eV off (root mean square), and 0.31 eV too high on average. The difference between two contacts or terminations was 0.66 eV off, which ties with the 0.67 eV of predicting none. Compounds and interface energies are unchecked. That comparison came before terminated faces were made to keep their order, and a rerun of most of those cases was no better. The calculated gap is 5.30 eV, against a measured 5.47 (as quoted by Baumann and Nemanich, Journal of Applied Physics 83, 2072, 1998). So these values are this method's, and aren't known to be a real contact's.", "properties": {}}, "notes": ["every interface is clean and at 0 K; the search lets the outer 3 to 4 Å of each crystal mix, which for a reactive metal can take up most or all of the contact, as that may be only 11 Å thick", "the search is short and can miss the lowest arrangement, and the barriers have no image lowering or band bending", "the k-mesh is shifted to leave out the zone's centre, so states at a band's very edge aren't sampled; a negative barrier means that the Fermi level lies in the band, and its size is rough", "VASP supplied the band edges' small steps from the k-mesh to the true extrema, and the spin–orbit shift", "each face has one terminating atom for each of its outer atoms, and the search favoured arrangements that keep that layer on it under the contact"], "caution": "Some of these results are doubtful; see the notes after them.", "electron_barrier_eV": 4.86, "hole_barrier_eV": 0.43, "hse06_band_gap_eV": 5.3, "interface_energy_J_per_m2": 0.58, "interface_energy_with_no_reservoir_J_per_m2": 0.66, "values_are": "means over the cells", "cells_without_a_result": 0, "barrier_standard_error_eV": 0.1, "barrier_standard_error_is": "from the 0.14 eV by which such a contact's cells usually scatter", "chemical_potentials_against_the_elements_eV": {"C": 0.0, "Ta": -0.08, "Sn": -0.23}, "cells": [{"contact_face": "(110)", "contact_strains_percent": [-4.9, -4.9], "area_angstrom2": 35.9, "formula": "C120H16Sn8Ta18", "electron_barrier_eV": 4.85, "hole_barrier_eV": 0.44, "interface_energy_J_per_m2": 0.28, "rough_electron_barriers_at_the_semiconductors_upper_and_lower_faces_from_the_field_in_its_middle_eV": [4.91, 4.8], "k_mesh": [6, 4, 1], "largest_force_eV_per_angstrom": 0.185, "relaxation_settled": true, "thickest_mixed_layer_angstrom": 0.0, "contact_atoms": 26, "contact_atoms_over_3.6_angstrom_from_the_semiconductors": 26, "structure_from_the_learned_potential": {"lattice_angstrom": [[5.035, 0.0, 0.0], [0.0, 7.121, 0.0], [1.961, 0.507, 37.668]], "species": ["Ta", "Ta", "Ta", "Ta", "Ta", "Ta", "Sn", "Sn", "H", "H", "H", "H", "H", "H", "H", "H", "C", "C", "C", "C", "C", "C", "C", "C", "C", "C", "C", "C", "C", "C", "C", "C", "C", "C", "C", "C", "C", "C", "C", "C", "C", "C", "C", "C", "C", "C", "C", "C", "C", "C", "C", "C", "C", "C", "C", "C", "C", "C", "C", "C", "C", "C", "C", "C", "C", "C", "C", "C", "C", "C", "C", "C", "C", "C", "C", "C", "C", "C", "C", "C", "C", "C", "C", "C", "C", "C", "C", "C", "C", "C", "C", "C", "C", "C", "C", "C", "C", "C", "C", "C", "C", "C", "C", "C", "C", "C", "C", "C", "C", "C", "C", "C", "C", "C", "C", "C", "C", "C", "C", "C", "C", "C", "C", "C", "C", "C", "C", "C", "C", "C", "C", "C", "C", "C", "C", "C", "H", "H", "H", "H", "H", "H", "H", "H", "Sn", "Sn", "Ta", "Ta", "Ta", "Ta", "Ta", "Ta", "Sn", "Sn", "Ta", "Ta", "Ta", "Ta", "Ta", "Ta", "Sn", "Sn"], "cartesian_positions_angstrom": [[1.741, 0.518, -16.441], [4.257, 2.295, -16.445], [3.003, 4.965, -15.616], [0.484, 4.965, -15.617], [1.743, 2.445, -14.631], [4.264, 0.367, -14.638], [1.746, 6.731, -13.564], [4.262, 3.21, -13.562], [2.518, 6.805, -10.323], [-0.001, 3.246, -10.329], [1.26, 1.202, -10.33], [3.779, 4.767, -10.321], [0.01, 6.814, -10.318], [1.263, 4.765, -10.325], [2.522, 3.25, -10.323], [3.775, 1.212, -10.324], [2.522, 6.214, -9.404], [1.261, 1.797, -9.414], [0.006, 6.216, -9.404], [3.781, 5.362, -9.405], [0.002, 2.652, -9.413], [2.518, 2.654, -9.408], [3.777, 1.802, -9.406], [1.264, 5.359, -9.408], [1.263, 0.89, -8.181], [2.522, 0.007, -8.176], [3.781, 0.89, -8.178], [0.003, 0.008, -8.177], [3.78, 4.446, -8.178], [1.26, 4.445, -8.18], [2.52, 3.566, -8.18], [0.002, 3.562, -8.183], [2.517, 6.233, -6.92], [3.779, 1.782, -6.92], [0.001, 6.232, -6.922], [2.519, 2.673, -6.922], [1.26, 5.341, -6.923], [1.262, 1.78, -6.92], [3.776, 5.342, -6.921], [0.004, 2.673, -6.922], [3.777, 0.892, -5.664], [1.261, 4.452, -5.666], [2.518, 7.121, -5.661], [2.52, 3.561, -5.664], [1.259, 0.892, -5.663], [0.003, 3.559, -5.663], [3.781, 4.45, -5.665], [0.0, 7.121, -5.665], [3.774, 1.78, -4.405], [1.257, 1.779, -4.404], [1.262, 5.34, -4.406], [3.781, 5.34, -4.406], [-0.002, 2.67, -4.406], [2.515, 2.671, -4.406], [0.003, 6.233, -4.406], [2.522, 6.23, -4.404], [0.0, 0.0, -3.147], [3.777, 4.451, -3.147], [0.0, 3.561, -3.147], [3.777, 0.89, -3.147], [2.518, 0.0, -3.147], [1.259, 4.451, -3.147], [2.518, 3.561, -3.147], [1.259, 0.89, -3.147], [1.259, 1.78, -1.888], [0.0, 6.231, -1.888], [1.259, 5.341, -1.888], [0.0, 2.67, -1.888], [3.777, 1.78, -1.888], [2.518, 6.231, -1.888], [3.777, 5.341, -1.888], [2.518, 2.67, -1.888], [2.518, 3.561, -0.629], [1.259, 0.89, -0.629], [2.518, 0.0, -0.629], [1.259, 4.451, -0.629], [0.0, 3.561, -0.629], [3.777, 0.89, -0.629], [0.0, 0.0, -0.629], [3.777, 4.451, -0.629], [3.777, 5.341, 0.629], [2.518, 2.67, 0.629], [3.777, 1.78, 0.629], [2.518, 6.231, 0.629], [1.259, 5.341, 0.629], [0.0, 2.67, 0.629], [1.259, 1.78, 0.629], [0.0, 6.231, 0.629], [0.0, 0.0, 1.888], [3.777, 4.451, 1.888], [0.0, 3.561, 1.888], [3.777, 0.89, 1.888], [2.518, 0.0, 1.888], [1.259, 4.451, 1.888], [2.518, 3.561, 1.888], [1.259, 0.89, 1.888], [1.259, 1.78, 3.147], [0.0, 6.231, 3.147], [1.259, 5.341, 3.147], [0.0, 2.67, 3.147], [3.777, 1.78, 3.147], [2.518, 6.231, 3.147], [3.777, 5.341, 3.147], [2.518, 2.67, 3.147], [5.036, 3.559, 4.407], [3.775, 0.892, 4.405], [3.778, 4.45, 4.403], [2.513, 0.004, 4.4], [2.518, 3.56, 4.407], [-0.002, -0.001, 4.404], [1.259, 4.45, 4.404], [1.254, 0.894, 4.406], [3.774, 5.342, 5.661], [3.776, 1.778, 5.662], [2.515, 6.238, 5.66], [5.032, 2.672, 5.664], [1.256, 1.784, 5.661], [2.517, 2.67, 5.661], [5.036, 6.232, 5.663], [1.26, 5.34, 5.663], [3.775, 4.451, 6.921], [3.776, 0.888, 6.921], [-0.002, -0.0, 6.924], [2.515, 0.004, 6.923], [1.257, 4.448, 6.922], [2.516, 3.563, 6.916], [1.254, 0.888, 6.918], [-0.002, 3.561, 6.922], [2.513, 6.212, 8.147], [3.772, 5.362, 8.152], [5.03, 6.213, 8.152], [3.776, 1.802, 8.147], [1.254, 5.362, 8.149], [2.517, 2.656, 8.144], [0.001, 2.655, 8.152], [1.259, 1.804, 8.151], [3.782, 1.208, 9.061], [-0.001, 6.811, 9.066], [2.52, 3.248, 9.058], [1.252, 4.761, 9.063], [5.035, 3.247, 9.066], [3.768, 4.762, 9.065], [2.512, 6.809, 9.061], [1.256, 1.21, 9.068], [3.722, 3.707, 12.288], [1.196, 0.119, 12.295], [3.711, 0.875, 13.361], [1.202, 2.948, 13.358], [4.965, 5.472, 14.339], [2.448, 5.469, 14.34], [3.699, 2.801, 15.177], [1.183, 1.024, 15.178], [3.702, 0.139, 16.269], [1.183, 3.685, 16.27], [1.183, 6.41, 17.269], [3.701, 4.536, 17.269], [2.444, 1.912, 18.198], [4.961, 1.912, 18.199], [3.701, 6.41, 19.132], [1.185, 4.536, 19.133], [3.702, 3.683, 20.126], [1.184, 0.142, 20.127]]}, "structure_relaxed_in_r2scan": {"lattice_angstrom": [[5.035, 0.0, 0.0], [0.0, 7.121, 0.0], [1.962, 0.512, 37.559]], "species": ["Ta", "Ta", "Ta", "Ta", "Ta", "Ta", "Sn", "Sn", "H", "H", "H", "H", "H", "H", "H", "H", "C", "C", "C", "C", "C", "C", "C", "C", "C", "C", "C", "C", "C", "C", "C", "C", "C", "C", "C", "C", "C", "C", "C", "C", "C", "C", "C", "C", "C", "C", "C", "C", "C", "C", "C", "C", "C", "C", "C", "C", "C", "C", "C", "C", "C", "C", "C", "C", "C", "C", "C", "C", "C", "C", "C", "C", "C", "C", "C", "C", "C", "C", "C", "C", "C", "C", "C", "C", "C", "C", "C", "C", "C", "C", "C", "C", "C", "C", "C", "C", "C", "C", "C", "C", "C", "C", "C", "C", "C", "C", "C", "C", "C", "C", "C", "C", "C", "C", "C", "C", "C", "C", "C", "C", "C", "C", "C", "C", "C", "C", "C", "C", "C", "C", "C", "C", "C", "C", "C", "C", "H", "H", "H", "H", "H", "H", "H", "H", "Sn", "Sn", "Ta", "Ta", "Ta", "Ta", "Ta", "Ta", "Sn", "Sn", "Ta", "Ta", "Ta", "Ta", "Ta", "Ta", "Sn", "Sn"], "cartesian_positions_angstrom": [[1.741, 0.535, -16.388], [4.259, 2.265, -16.388], [3.004, 4.961, -15.52], [0.486, 4.96, -15.52], [1.751, 2.46, -14.538], [4.268, 0.34, -14.536], [1.75, 6.768, -13.527], [4.268, 3.152, -13.527], [2.516, 6.809, -10.332], [0.004, 3.245, -10.331], [1.26, 1.205, -10.329], [3.771, 4.765, -10.329], [-0.003, 6.807, -10.337], [1.255, 4.767, -10.331], [2.521, 3.247, -10.328], [3.777, 1.205, -10.336], [2.519, 6.214, -9.417], [1.259, 1.797, -9.413], [0.0, 6.215, -9.419], [3.776, 5.362, -9.415], [-0.0, 2.65, -9.416], [2.518, 2.65, -9.414], [3.776, 1.795, -9.416], [1.26, 5.362, -9.415], [1.259, 0.884, -8.185], [2.518, 0.001, -8.186], [3.777, 0.883, -8.184], [-0.0, 0.002, -8.186], [3.775, 4.447, -8.187], [1.258, 4.445, -8.187], [2.517, 3.564, -8.185], [-0.002, 3.562, -8.186], [2.518, 6.234, -6.922], [3.775, 1.781, -6.926], [0.001, 6.231, -6.925], [2.517, 2.671, -6.923], [1.26, 5.34, -6.925], [1.26, 1.779, -6.926], [3.776, 5.342, -6.926], [0.001, 2.67, -6.924], [3.775, 0.89, -5.668], [1.259, 4.452, -5.664], [2.516, 7.122, -5.663], [2.518, 3.563, -5.666], [1.257, 0.89, -5.667], [0.0, 3.563, -5.667], [3.776, 4.453, -5.665], [-0.002, 7.121, -5.666], [3.779, 1.778, -4.408], [1.259, 1.779, -4.407], [1.258, 5.343, -4.406], [3.777, 5.342, -4.405], [0.001, 2.671, -4.409], [2.52, 2.669, -4.407], [-0.001, 6.233, -4.406], [2.518, 6.232, -4.405], [0.0, 0.0, -3.147], [3.777, 4.451, -3.147], [0.0, 3.561, -3.147], [3.777, 0.89, -3.147], [2.518, 0.0, -3.147], [1.259, 4.451, -3.147], [2.518, 3.561, -3.147], [1.259, 0.89, -3.147], [1.259, 1.78, -1.888], [0.0, 6.231, -1.888], [1.259, 5.341, -1.888], [0.0, 2.67, -1.888], [3.777, 1.78, -1.888], [2.518, 6.231, -1.888], [3.777, 5.341, -1.888], [2.518, 2.67, -1.888], [2.518, 3.561, -0.629], [1.259, 0.89, -0.629], [2.518, 0.0, -0.629], [1.259, 4.451, -0.629], [0.0, 3.561, -0.629], [3.777, 0.89, -0.629], [0.0, 0.0, -0.629], [3.777, 4.451, -0.629], [3.777, 5.341, 0.629], [2.518, 2.67, 0.629], [3.777, 1.78, 0.629], [2.518, 6.231, 0.629], [1.259, 5.341, 0.629], [0.0, 2.67, 0.629], [1.259, 1.78, 0.629], [0.0, 6.231, 0.629], [0.0, 0.0, 1.888], [3.777, 4.451, 1.888], [0.0, 3.561, 1.888], [3.777, 0.89, 1.888], [2.518, 0.0, 1.888], [1.259, 4.451, 1.888], [2.518, 3.561, 1.888], [1.259, 0.89, 1.888], [1.259, 1.78, 3.147], [0.0, 6.231, 3.147], [1.259, 5.341, 3.147], [0.0, 2.67, 3.147], [3.777, 1.78, 3.147], [2.518, 6.231, 3.147], [3.777, 5.341, 3.147], [2.518, 2.67, 3.147], [5.035, 3.56, 4.408], [3.775, 0.89, 4.407], [3.776, 4.451, 4.409], [2.514, -0.002, 4.406], [2.517, 3.56, 4.408], [0.001, -0.002, 4.407], [1.258, 4.452, 4.411], [1.258, 0.894, 4.409], [3.775, 5.341, 5.67], [3.776, 1.778, 5.669], [2.516, 6.233, 5.666], [5.035, 2.672, 5.668], [1.257, 1.781, 5.67], [2.516, 2.672, 5.667], [5.033, 6.233, 5.667], [1.257, 5.343, 5.671], [3.774, 4.448, 6.932], [3.777, 0.887, 6.934], [-0.002, 0.002, 6.931], [2.517, 0.005, 6.928], [1.256, 4.446, 6.929], [2.516, 3.563, 6.93], [1.256, 0.886, 6.928], [-0.004, 3.564, 6.93], [2.516, 6.218, 8.163], [3.773, 5.363, 8.159], [5.033, 6.215, 8.163], [3.774, 1.798, 8.164], [1.257, 5.362, 8.16], [2.515, 2.652, 8.161], [-0.002, 2.647, 8.158], [1.258, 1.796, 8.161], [3.775, 1.206, 9.081], [-0.001, 6.811, 9.078], [2.512, 3.25, 9.072], [1.256, 4.772, 9.079], [5.036, 3.24, 9.075], [3.775, 4.771, 9.077], [2.515, 6.812, 9.078], [1.256, 1.208, 9.08], [3.733, 3.664, 12.263], [1.215, 0.16, 12.264], [3.736, 0.853, 13.274], [1.218, 2.972, 13.275], [4.976, 5.469, 14.258], [2.458, 5.476, 14.258], [3.704, 2.778, 15.126], [1.186, 1.047, 15.126], [3.708, 0.137, 16.211], [1.191, 3.688, 16.211], [1.193, 6.399, 17.224], [3.711, 4.547, 17.224], [2.448, 1.912, 18.15], [4.965, 1.913, 18.15], [3.703, 6.398, 19.074], [1.186, 4.547, 19.074], [3.704, 3.688, 20.088], [1.186, 0.136, 20.088]]}}, {"contact_face": "(100)", "contact_strains_percent": [0.9, -4.9], "area_angstrom2": 53.8, "formula": "C168H24Sn12Ta32", "electron_barrier_eV": 4.88, "hole_barrier_eV": 0.42, "interface_energy_J_per_m2": 0.88, "k_mesh": [4, 4, 1], "largest_force_eV_per_angstrom": 0.33, "relaxation_settled": true, "thickest_mixed_layer_angstrom": 0.0, "contact_atoms": 44, "contact_atoms_over_3.6_angstrom_from_the_semiconductors": 44, "structure_from_the_learned_potential": {"lattice_angstrom": [[0.0, 7.121, 0.0], [-7.553, 0.0, 0.0], [-1.376, 0.653, 37.616]], "species": ["Sn", "Sn", "Ta", "Ta", "Ta", "Ta", "Ta", "Ta", "Ta", "Ta", "Ta", "Ta", "Sn", "Sn", "H", "H", "H", "H", "H", "H", "H", "H", "H", "H", "H", "H", "C", "C", "C", "C", "C", "C", "C", "C", "C", "C", "C", "C", "C", "C", "C", "C", "C", "C", "C", "C", "C", "C", "C", "C", "C", "C", "C", "C", "C", "C", "C", "C", "C", "C", "C", "C", "C", "C", "C", "C", "C", "C", "C", "C", "C", "C", "C", "C", "C", "C", "C", "C", "C", "C", "C", "C", "C", "C", "C", "C", "C", "C", "C", "C", "C", "C", "C", "C", "C", "C", "C", "C", "C", "C", "C", "C", "C", "C", "C", "C", "C", "C", "C", "C", "C", "C", "C", "C", "C", "C", "C", "C", "C", "C", "C", "C", "C", "C", "C", "C", "C", "C", "C", "C", "C", "C", "C", "C", "C", "C", "C", "C", "C", "C", "C", "C", "C", "C", "C", "C", "C", "C", "C", "C", "C", "C", "C", "C", "C", "C", "C", "C", "C", "C", "C", "C", "C", "C", "C", "C", "C", "C", "C", "C", "C", "C", "C", "C", "C", "C", "C", "C", "C", "C", "C", "C", "C", "C", "C", "C", "C", "C", "C", "C", "C", "C", "C", "C", "H", "H", "H", "H", "H", "H", "H", "H", "H", "H", "H", "H", "Sn", "Sn", "Ta", "Ta", "Ta", "Ta", "Sn", "Ta", "Ta", "Ta", "Ta", "Sn", "Ta", "Ta", "Ta", "Ta", "Sn", "Sn", "Ta", "Ta", "Ta", "Ta", "Ta", "Ta", "Sn", "Sn", "Ta", "Ta", "Ta", "Ta"], "cartesian_positions_angstrom": [[-5.178, 2.666, -14.946], [-1.401, 6.226, -14.95], [-2.38, 1.815, -14.772], [-6.153, 5.378, -14.778], [-0.416, 3.515, -14.761], [-4.194, 7.074, -14.767], [-3.285, 4.438, -13.406], [-7.06, 0.876, -13.407], [-4.244, 1.799, -12.411], [-0.47, 5.36, -12.41], [-6.124, 3.498, -12.402], [-2.347, 7.056, -12.401], [-1.402, 2.647, -12.014], [-5.18, 6.211, -12.006], [-6.284, 1.476, -9.08], [-2.51, 6.561, -9.065], [-3.786, 1.463, -9.063], [-2.526, 2.992, -9.065], [-7.543, 6.545, -9.073], [-5.041, 2.986, -9.07], [-1.26, 5.022, -9.069], [-3.782, 5.023, -9.068], [-6.293, 5.027, -9.069], [-1.25, 1.459, -9.066], [-7.554, 2.984, -9.069], [-5.042, 6.542, -9.072], [-2.521, 3.582, -8.146], [-6.293, 0.879, -8.163], [-5.039, 3.577, -8.149], [-1.251, 0.868, -8.147], [-2.517, 0.029, -8.142], [-3.785, 0.867, -8.145], [0.008, 0.017, -8.154], [-7.553, 3.579, -8.152], [-3.782, 4.43, -8.151], [-1.259, 4.43, -8.148], [-6.295, 4.431, -8.152], [-5.044, 0.016, -8.156], [-1.261, 1.782, -6.92], [-7.554, 2.666, -6.924], [-6.296, 1.78, -6.927], [-2.518, 2.67, -6.918], [-5.037, 2.662, -6.922], [-1.261, 5.345, -6.922], [-3.776, 5.341, -6.921], [-6.295, 5.345, -6.925], [-3.774, 1.784, -6.92], [-2.52, 6.229, -6.919], [-7.555, 6.228, -6.924], [-5.034, 6.228, -6.926], [-3.778, 4.45, -5.661], [-7.554, -0.002, -5.663], [0.002, 3.56, -5.665], [-1.255, 4.454, -5.66], [-6.293, 4.452, -5.665], [-1.259, 0.888, -5.661], [-2.521, 0.003, -5.662], [-5.039, -0.001, -5.664], [-5.036, 3.559, -5.665], [-6.298, 0.892, -5.662], [-2.515, 3.564, -5.659], [-3.78, 0.891, -5.662], [-2.519, 6.233, -4.405], [-5.037, 6.231, -4.404], [-3.777, 5.341, -4.403], [-1.259, 5.343, -4.401], [0.002, 6.231, -4.403], [-7.554, 2.671, -4.405], [-6.295, 5.338, -4.405], [-1.259, 1.779, -4.403], [-2.519, 2.669, -4.404], [-5.035, 2.673, -4.405], [-6.293, 1.782, -4.402], [-3.779, 1.779, -4.403], [0.0, 0.0, -3.147], [-1.259, 4.451, -3.147], [0.0, 3.561, -3.147], [-1.259, 0.89, -3.147], [-5.036, 0.0, -3.147], [-6.294, 4.451, -3.147], [-5.036, 3.561, -3.147], [-6.294, 0.89, -3.147], [-2.518, 0.0, -3.147], [-3.777, 4.451, -3.147], [-2.518, 3.561, -3.147], [-3.777, 0.89, -3.147], [-6.294, 1.78, -1.888], [0.0, 6.231, -1.888], [-6.294, 5.341, -1.888], [0.0, 2.67, -1.888], [-3.777, 1.78, -1.888], [-5.036, 6.231, -1.888], [-3.777, 5.341, -1.888], [-5.036, 2.67, -1.888], [-1.259, 1.78, -1.888], [-2.518, 6.231, -1.888], [-1.259, 5.341, -1.888], [-2.518, 2.67, -1.888], [-5.036, 3.561, -0.629], [-6.294, 0.89, -0.629], [-5.036, 0.0, -0.629], [-6.294, 4.451, -0.629], [-2.518, 3.561, -0.629], [-3.777, 0.89, -0.629], [-2.518, 0.0, -0.629], [-3.777, 4.451, -0.629], [0.0, 3.561, -0.629], [-1.259, 0.89, -0.629], [0.0, 0.0, -0.629], [-1.259, 4.451, -0.629], [-3.777, 5.341, 0.629], [-5.036, 2.67, 0.629], [-3.777, 1.78, 0.629], [-5.036, 6.231, 0.629], [-1.259, 5.341, 0.629], [-2.518, 2.67, 0.629], [-1.259, 1.78, 0.629], [-2.518, 6.231, 0.629], [-6.294, 5.341, 0.629], [-7.553, 2.67, 0.629], [-6.294, 1.78, 0.629], [-7.553, 6.231, 0.629], [-2.518, 0.0, 1.888], [-3.777, 4.451, 1.888], [-2.518, 3.561, 1.888], [-3.777, 0.89, 1.888], [0.0, 0.0, 1.888], [-1.259, 4.451, 1.888], [0.0, 3.561, 1.888], [-1.259, 0.89, 1.888], [-5.036, 0.0, 1.888], [-6.294, 4.451, 1.888], [-5.036, 3.561, 1.888], [-6.294, 0.89, 1.888], [-1.259, 1.78, 3.147], [-2.518, 6.231, 3.147], [-1.259, 5.341, 3.147], [-2.518, 2.67, 3.147], [-6.294, 1.78, 3.147], [-7.553, 6.231, 3.147], [-6.294, 5.341, 3.147], [-7.553, 2.67, 3.147], [-3.777, 1.78, 3.147], [-5.036, 6.231, 3.147], [-3.777, 5.341, 3.147], [-5.036, 2.67, 3.147], [-5.039, 0.0, 4.404], [-2.519, -0.001, 4.403], [-1.256, 4.452, 4.405], [-6.296, 0.893, 4.404], [0.0, -0.0, 4.406], [-1.26, 0.89, 4.402], [-2.514, 3.56, 4.404], [-5.034, 3.563, 4.402], [-3.774, 4.452, 4.402], [-7.55, 3.561, 4.403], [-3.778, 0.89, 4.402], [-6.293, 4.453, 4.404], [-6.289, 1.782, 5.663], [-1.257, 5.34, 5.664], [-5.033, 6.232, 5.664], [-3.774, 1.778, 5.663], [-2.515, 6.231, 5.662], [-5.031, 2.674, 5.662], [0.004, 2.671, 5.661], [-7.553, 6.23, 5.664], [-2.516, 2.671, 5.663], [-3.775, 5.34, 5.661], [-1.256, 1.781, 5.658], [-6.293, 5.344, 5.66], [0.001, 3.564, 6.92], [-2.518, 3.565, 6.923], [-5.036, 3.567, 6.923], [-6.293, 0.889, 6.922], [-2.513, 0.004, 6.92], [-3.773, 0.887, 6.923], [-1.257, 4.448, 6.923], [-7.551, 0.004, 6.921], [-3.777, 4.45, 6.922], [-1.255, 0.891, 6.92], [-5.034, 0.006, 6.924], [-6.295, 4.452, 6.919], [-2.515, 2.65, 8.15], [-5.035, 2.655, 8.151], [-3.776, 1.804, 8.148], [-0.002, 2.654, 8.149], [-1.258, 1.797, 8.152], [-2.516, 6.211, 8.146], [-3.774, 5.361, 8.152], [-6.296, 1.804, 8.149], [-1.256, 5.362, 8.149], [0.003, 6.214, 8.15], [-6.29, 5.364, 8.15], [-5.032, 6.216, 8.155], [-2.514, 6.8, 9.065], [-5.039, 3.249, 9.068], [-3.771, 1.209, 9.065], [-1.26, 1.196, 9.064], [0.002, 6.813, 9.064], [-7.551, 3.25, 9.065], [-6.299, 1.21, 9.066], [-3.767, 4.775, 9.074], [-2.512, 3.238, 9.072], [-1.255, 4.765, 9.065], [-6.293, 4.767, 9.064], [-5.032, 6.809, 9.072], [-2.779, 6.879, 12.024], [-6.552, 3.317, 12.048], [-3.819, 2.401, 12.469], [-1.733, 4.245, 12.476], [-4.507, 4.967, 13.357], [-1.045, 1.673, 13.359], [-6.555, 6.878, 14.617], [-3.75, 0.603, 14.78], [-1.803, 6.03, 14.783], [-7.536, 4.161, 14.805], [-5.569, 2.47, 14.804], [-2.777, 3.318, 14.981], [-0.858, 1.517, 16.066], [-4.696, 5.117, 16.067], [-5.588, 0.598, 17.405], [-1.791, 4.17, 17.503], [-6.553, 3.318, 17.463], [-2.777, 6.878, 17.443], [-3.758, 2.468, 17.506], [-7.515, 6.04, 17.408], [-0.893, 1.537, 18.78], [-4.66, 5.098, 18.78], [-5.576, 2.47, 20.106], [-1.801, 6.031, 20.098], [-6.551, 6.879, 20.122], [-2.774, 3.32, 20.171], [-7.527, 4.166, 20.107], [-3.749, 0.605, 20.1], [-0.884, 1.533, 21.474], [-4.672, 5.104, 21.474]]}, "structure_relaxed_in_r2scan": {"lattice_angstrom": [[0.0, 7.121, 0.0], [-7.553, 0.0, 0.0], [-1.385, 0.66, 37.662]], "species": ["Sn", "Sn", "Ta", "Ta", "Ta", "Ta", "Ta", "Ta", "Ta", "Ta", "Ta", "Ta", "Sn", "Sn", "H", "H", "H", "H", "H", "H", "H", "H", "H", "H", "H", "H", "C", "C", "C", "C", "C", "C", "C", "C", "C", "C", "C", "C", "C", "C", "C", "C", "C", "C", "C", "C", "C", "C", "C", "C", "C", "C", "C", "C", "C", "C", "C", "C", "C", "C", "C", "C", "C", "C", "C", "C", "C", "C", "C", "C", "C", "C", "C", "C", "C", "C", "C", "C", "C", "C", "C", "C", "C", "C", "C", "C", "C", "C", "C", "C", "C", "C", "C", "C", "C", "C", "C", "C", "C", "C", "C", "C", "C", "C", "C", "C", "C", "C", "C", "C", "C", "C", "C", "C", "C", "C", "C", "C", "C", "C", "C", "C", "C", "C", "C", "C", "C", "C", "C", "C", "C", "C", "C", "C", "C", "C", "C", "C", "C", "C", "C", "C", "C", "C", "C", "C", "C", "C", "C", "C", "C", "C", "C", "C", "C", "C", "C", "C", "C", "C", "C", "C", "C", "C", "C", "C", "C", "C", "C", "C", "C", "C", "C", "C", "C", "C", "C", "C", "C", "C", "C", "C", "C", "C", "C", "C", "C", "C", "C", "C", "C", "C", "C", "C", "H", "H", "H", "H", "H", "H", "H", "H", "H", "H", "H", "H", "Sn", "Sn", "Ta", "Ta", "Ta", "Ta", "Sn", "Ta", "Ta", "Ta", "Ta", "Sn", "Ta", "Ta", "Ta", "Ta", "Sn", "Sn", "Ta", "Ta", "Ta", "Ta", "Ta", "Ta", "Sn", "Sn", "Ta", "Ta", "Ta", "Ta"], "cartesian_positions_angstrom": [[-5.17, 2.654, -14.945], [-1.393, 6.216, -14.942], [-2.392, 1.826, -14.82], [-6.167, 5.386, -14.812], [-0.398, 3.479, -14.784], [-4.176, 7.039, -14.775], [-3.284, 4.422, -13.343], [-7.055, 0.861, -13.347], [-4.232, 1.759, -12.406], [-0.455, 5.32, -12.404], [-6.123, 3.508, -12.394], [-2.352, 7.062, -12.39], [-1.403, 2.631, -12.003], [-5.182, 6.194, -11.986], [-6.298, 1.459, -9.076], [-2.523, 6.55, -9.082], [-3.777, 1.456, -9.082], [-2.514, 2.977, -9.061], [-7.544, 6.554, -9.082], [-5.032, 2.995, -9.078], [-1.268, 5.032, -9.077], [-3.766, 5.016, -9.07], [-6.307, 5.013, -9.077], [-1.259, 1.457, -9.077], [-7.56, 2.982, -9.073], [-5.033, 6.543, -9.057], [-2.52, 3.579, -8.151], [-6.295, 0.873, -8.155], [-5.039, 3.583, -8.154], [-1.259, 0.872, -8.156], [-2.516, 0.016, -8.157], [-3.771, 0.872, -8.155], [0.001, 0.018, -8.159], [-7.558, 3.579, -8.158], [-3.778, 4.431, -8.15], [-1.264, 4.434, -8.16], [-6.3, 4.433, -8.151], [-5.033, 0.023, -8.146], [-1.258, 1.779, -6.924], [-7.558, 2.671, -6.925], [-6.296, 1.79, -6.928], [-2.518, 2.661, -6.926], [-5.035, 2.672, -6.921], [-1.26, 5.345, -6.928], [-3.778, 5.346, -6.923], [-6.293, 5.34, -6.923], [-3.779, 1.784, -6.925], [-2.52, 6.225, -6.927], [-7.551, 6.225, -6.928], [-5.036, 6.226, -6.921], [-3.778, 4.449, -5.666], [-7.556, 0.001, -5.669], [0.001, 3.563, -5.661], [-1.257, 4.451, -5.664], [-6.293, 4.451, -5.661], [-1.264, 0.888, -5.666], [-2.519, -0.001, -5.669], [-5.037, 0.003, -5.665], [-5.036, 3.565, -5.659], [-6.297, 0.891, -5.67], [-2.516, 3.562, -5.665], [-3.775, 0.888, -5.667], [-2.518, 6.237, -4.409], [-5.036, 6.233, -4.408], [-3.775, 5.341, -4.406], [-1.261, 5.342, -4.407], [-0.0, 6.235, -4.408], [-7.554, 2.67, -4.404], [-6.295, 5.341, -4.405], [-1.259, 1.775, -4.41], [-2.519, 2.668, -4.406], [-5.035, 2.674, -4.406], [-6.292, 1.777, -4.41], [-3.78, 1.776, -4.408], [0.0, 0.0, -3.147], [-1.259, 4.451, -3.147], [0.0, 3.561, -3.147], [-1.259, 0.89, -3.147], [-5.036, 0.0, -3.147], [-6.294, 4.451, -3.147], [-5.036, 3.561, -3.147], [-6.294, 0.89, -3.147], [-2.518, 0.0, -3.147], [-3.777, 4.451, -3.147], [-2.518, 3.561, -3.147], [-3.777, 0.89, -3.147], [-6.294, 1.78, -1.888], [0.0, 6.231, -1.888], [-6.294, 5.341, -1.888], [0.0, 2.67, -1.888], [-3.777, 1.78, -1.888], [-5.036, 6.231, -1.888], [-3.777, 5.341, -1.888], [-5.036, 2.67, -1.888], [-1.259, 1.78, -1.888], [-2.518, 6.231, -1.888], [-1.259, 5.341, -1.888], [-2.518, 2.67, -1.888], [-5.036, 3.561, -0.629], [-6.294, 0.89, -0.629], [-5.036, 0.0, -0.629], [-6.294, 4.451, -0.629], [-2.518, 3.561, -0.629], [-3.777, 0.89, -0.629], [-2.518, 0.0, -0.629], [-3.777, 4.451, -0.629], [0.0, 3.561, -0.629], [-1.259, 0.89, -0.629], [0.0, 0.0, -0.629], [-1.259, 4.451, -0.629], [-3.777, 5.341, 0.629], [-5.036, 2.67, 0.629], [-3.777, 1.78, 0.629], [-5.036, 6.231, 0.629], [-1.259, 5.341, 0.629], [-2.518, 2.67, 0.629], [-1.259, 1.78, 0.629], [-2.518, 6.231, 0.629], [-6.294, 5.341, 0.629], [-7.553, 2.67, 0.629], [-6.294, 1.78, 0.629], [-7.553, 6.231, 0.629], [-2.518, 0.0, 1.888], [-3.777, 4.451, 1.888], [-2.518, 3.561, 1.888], [-3.777, 0.89, 1.888], [0.0, 0.0, 1.888], [-1.259, 4.451, 1.888], [0.0, 3.561, 1.888], [-1.259, 0.89, 1.888], [-5.036, 0.0, 1.888], [-6.294, 4.451, 1.888], [-5.036, 3.561, 1.888], [-6.294, 0.89, 1.888], [-1.259, 1.78, 3.147], [-2.518, 6.231, 3.147], [-1.259, 5.341, 3.147], [-2.518, 2.67, 3.147], [-6.294, 1.78, 3.147], [-7.553, 6.231, 3.147], [-6.294, 5.341, 3.147], [-7.553, 2.67, 3.147], [-3.777, 1.78, 3.147], [-5.036, 6.231, 3.147], [-3.777, 5.341, 3.147], [-5.036, 2.67, 3.147], [-5.035, -0.004, 4.407], [-2.516, -0.004, 4.406], [-1.255, 4.451, 4.408], [-6.294, 0.889, 4.409], [0.001, -0.005, 4.409], [-1.258, 0.89, 4.409], [-2.515, 3.559, 4.405], [-5.033, 3.557, 4.404], [-3.775, 4.452, 4.408], [-7.548, 3.557, 4.406], [-3.775, 0.888, 4.406], [-6.29, 4.453, 4.41], [-6.296, 1.78, 5.666], [-1.26, 5.348, 5.663], [-5.04, 6.234, 5.67], [-3.777, 1.782, 5.665], [-2.52, 6.233, 5.664], [-5.039, 2.674, 5.668], [0.001, 2.674, 5.666], [-7.553, 6.232, 5.667], [-2.519, 2.676, 5.667], [-3.779, 5.345, 5.664], [-1.259, 1.783, 5.67], [-6.297, 5.344, 5.667], [-0.001, 3.568, 6.925], [-2.518, 3.57, 6.929], [-5.033, 3.568, 6.93], [-6.296, 0.884, 6.926], [-2.521, 0.004, 6.922], [-3.774, 0.889, 6.928], [-1.258, 4.451, 6.922], [-7.556, 0.006, 6.925], [-3.777, 4.452, 6.926], [-1.263, 0.884, 6.928], [-5.033, 0.01, 6.928], [-6.293, 4.45, 6.927], [-2.524, 2.651, 8.155], [-5.045, 2.655, 8.156], [-3.787, 1.801, 8.158], [-0.006, 2.654, 8.151], [-1.264, 1.801, 8.153], [-2.519, 6.21, 8.146], [-3.78, 5.363, 8.155], [-6.302, 1.796, 8.155], [-1.259, 5.36, 8.154], [-0.0, 6.214, 8.156], [-6.295, 5.355, 8.163], [-5.039, 6.214, 8.155], [-2.519, 6.81, 9.058], [-5.045, 3.258, 9.068], [-3.781, 1.197, 9.07], [-1.265, 1.212, 9.072], [-0.003, 6.808, 9.072], [-7.56, 3.249, 9.066], [-6.304, 1.197, 9.068], [-3.781, 4.77, 9.072], [-2.525, 3.242, 9.076], [-1.26, 4.769, 9.076], [-6.294, 4.764, 9.08], [-5.037, 6.8, 9.075], [-2.779, 6.879, 12.04], [-6.554, 3.316, 12.091], [-3.807, 2.367, 12.45], [-1.747, 4.272, 12.449], [-4.494, 4.952, 13.317], [-1.061, 1.686, 13.317], [-6.554, 6.88, 14.682], [-3.734, 0.624, 14.79], [-1.821, 6.015, 14.792], [-7.539, 4.161, 14.821], [-5.568, 2.478, 14.822], [-2.777, 3.319, 14.959], [-0.863, 1.522, 16.051], [-4.692, 5.117, 16.051], [-5.594, 0.604, 17.47], [-1.796, 4.174, 17.509], [-6.555, 3.32, 17.47], [-2.778, 6.881, 17.449], [-3.76, 2.466, 17.509], [-7.516, 6.035, 17.47], [-0.88, 1.529, 18.808], [-4.675, 5.108, 18.809], [-5.559, 2.481, 20.125], [-1.785, 6.045, 20.126], [-6.549, 6.882, 20.186], [-2.773, 3.321, 20.186], [-7.542, 4.161, 20.127], [-3.763, 0.596, 20.126], [-0.888, 1.536, 21.525], [-4.666, 5.096, 21.526]]}}], "notes_on_the_results": {"notes": ["at hole barriers under 0.59 eV the Fermi level is inside r²SCAN's own valence band, whose holes may hold the barrier up", "the search could add or remove atoms at the chemical potentials given, as if from a reservoir, and the interface energy includes what that gained; had the two crystals been their only source, with pure elements left over, the same cells would give 0.66 J/m², or less if those elements reacted in turn"]}, "run_times": ["structure search with the learned potential PET-MAD, 3 runs (162 to 258 atoms): 1,048 to 1,619 s each on 16 vCPUs (AMD EPYC, Intel Xeon).", "r²SCAN relaxation in our DFT code, 2 runs (162 to 236 atoms): 259 to 378 s each on 16 vCPUs (AMD EPYC, Intel Xeon).", "r²SCAN single point in our DFT code, 2 runs (162 to 236 atoms): 304 to 449 s each on 16 vCPUs (AMD EPYC)."]}